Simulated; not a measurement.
{"formula": "GaAs", "space_group": "F-43m", "property": "sound speeds, the Debye temperature, and rough estimates of the thermal conductivity", "method": {"name": "Christoffel's equation for sound, starting from the crystal as relaxed in rev-vdW-DF2", "program": "VASP 6.6.1", "run_in": "rev-vdW-DF2", "by_quantity": ["Debye temperature, longitudinal speed of sound, transverse speed of sound: rev-vdW-DF2, from the elastic constants"], "in_general": "The elastic constants, from strained cells in the ground state's own method, give the speeds and the Debye temperature. Cahill's model gives the conductivity of a glass, and Slack's formula a rough one for the crystal, with no scattering calculated and the anharmonicity guessed from Poisson's ratio. In our test on 51 measured crystals, with r²SCAN's elastic constants, Slack's was typically off by a factor of 2.6, either way. The ground state's own program gives the stresses. Our own scripts fit the elastic constants to them, and apply the published formulas."}, "structure": {"cell": {"a": 5.713}, "sites": [["Ga", "4a", 0, 0, 0], ["As", "4c", 0.25, 0.25, 0.25]], "relaxed_in": "rev-vdW-DF2", "starting_structure": "a measured one from the Crystallography Open Database"}, "values": {"longitudinal_sound_speed_of_a_polycrystal_in_km/s": 4.79, "shear_sound_speed_of_a_polycrystal_in_km/s": 2.82, "Debye_mean_of_the_sound_speeds_in_km/s": 3.1, "highest_sound_speed_in_any_direction_in_km/s": 5.09, "lowest_sound_speed_in_any_direction_in_km/s": 2.35, "acoustic_impedance_of_a_polycrystal_in_MRayl": 24.7, "Debye_temperature_from_the_elastic_constants_in_K": 324, "least_lattice_thermal_conductivity_at_300_K_by_Cahill's_model_in_W/(m_K)": 0.66, "lattice_thermal_conductivity_at_300_K_by_Slack's_formula_in_W/(m_K)": 23.4}, "notes_on_the_results": {"notes": ["Sound, from the elastic constants by VASP's rev-vdW-DF2: in a polycrystal 4.79 km/s lengthwise and 2.82 in shear, from a bulk modulus of 63.3 GPa, a shear modulus of 41.1 GPa and a density of 5.15 g/cm³. Its acoustic impedance is 24.7 MRayl.", "The three waves' speeds in km/s are 4.43, 3.19 and 3.19 along a. Over all directions they range from 2.35 to 5.09.", "Debye temperature: 324 K, from a mean speed of 3.10 km/s, which is over the single crystal's directions and weights the slowest waves most.", "Cahill's model gives 0.66 W/(m K) at 300 K for the conductivity that its lattice would have as a glass, which is roughly the least that it could have.", "Slack's formula gives 23 W/(m K) at 300 K, for 2 atoms in the primitive cell and a Grüneisen parameter of 1.42, which is only guessed from Poisson's ratio, 0.23. No scattering of phonons was calculated."]}, "run_times": {"this_calculation": ["The learned potential PET-OMat, finite-difference Hessian to precondition DFT's relaxation, 2 runs (2 atoms): 10 s each on 4 vCPUs (AMD EPYC).", "VASP, rev-vdW-DF2 relaxation in a fixed cell for the elastic constants, 2 runs (2 atoms, 20×20×20 k-mesh, 2 steps): 3.3 min each on 16 vCPUs (AMD EPYC).", "Together these used 1.8 vCPU-hours."]}}